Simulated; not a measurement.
{"formula": "KTiS2", "space_group": "R-3m", "property": "relaxed structure and formation energy", "method": {"name": "r²SCAN", "program": "dft", "known_error": "On compounds other than oxides and halides in our tests, it missed measured formation enthalpies by 0.06 eV per atom and volumes by 1.6% on average. Its competing phases and elements may have used any of our builds. Put on one zero, their energies agreed within 0.13 meV per atom in nine of ten, but about one magnetic run in fifty ended in another state."}, "notes": ["A learned potential took the relaxation's first steps, and DFT finished it. No distortion of lower symmetry was looked for, except any that an order of spins or orbitals brings, so the crystal may be unstable against one.", "The hull is built from a list of measured and predicted phases of these elements, in the same method. Most of those were relaxed by a learned potential and then loosely by DFT, which in a few left the potential's cell as it was.", "In our tests the cohesive energies of 22 transition metals missed by 0.4 eV per atom on average, and a compound carries its elements' errors in proportion.", "The states at the Fermi level are averaged over about 0.1 eV.", "The formation energy is relative to bcc K, ω-Ti (lower in r²SCAN than its usual form) and orthorhombic S₈.", "Without a U, r²SCAN can turn an insulating sulfide or selenide with moments into a metal, as r²SCAN did GaV₄S₈ in our tests, though most such metals had no gap in HSE06 either.", "r²SCAN can give a metal moments that are too large, or that the real one lacks, and can choose the wrong order."], "caution": "Some of these results are doubtful; see the notes after them.", "structure": {"cell": {"a": 3.655, "c": 21.752}, "sites": [["K", "3a", 0, 0, 0], ["Ti", "3b", 0, 0, 0.5], ["S", "6c", 0, 0, 0.2296]], "relaxed_in": "r²SCAN", "before_relaxation": {"source": "a calculated one from the Materials Project", "space_group": "R-3m", "cell": {"a": 3.663, "c": 21.891}, "sites": [["K", "3a", 0, 0, 0], ["Ti", "3b", 0, 0, 0.5], ["S", "6c", 0, 0, 0.2295]]}}, "values": {"formation_energy_eV_per_atom": -1.592, "energy_above_hull_meV_per_atom": 34, "cohesive_energy_eV_per_atom": 4.45, "band_gap_eV": 0.0, "states_at_fermi_level_per_eV_per_atom": 0.29, "unenhanced_sommerfeld_coefficient_mJ_per_K2_per_mol_of_atoms": 0.68, "density_g_per_cm3": 2.99, "volume_Å3_per_atom": 20.97, "magnetic_order": "antiferromagnetic", "kind_of_order_is_decided_in_this_method": false, "net_moment_μB_per_formula_unit": 0.0, "dimensions_of_bonding": 3, "is_polar": false, "nearest_neighbours_Å": {"Ti–S": 2.52, "K–S": 3.09}, "neighbours": {"K": "6 S at 3.09 Å", "Ti": "6 S at 2.52 Å [TiS₆ octahedron, angles 87 to 93°]", "S": "3 Ti at 2.52 Å and 3 K at 3.09 Å"}, "shortest_distances_of_other_pairs_Å": {"K–K": 3.65, "Ti–Ti": 3.65}, "lowest_mixture_of_other_formulas": [{"formula": "K5Ti2S6", "space_group": "C2/c", "share_of_atoms": 0.591, "formation_energy_eV_per_atom": -1.588, "structure_is_from": "Alexandria"}, {"formula": "KTi12S16", "space_group": "P-1", "share_of_atoms": 0.33, "formation_energy_eV_per_atom": -1.688, "structure_is_by_analogy": true}, {"formula": "KTi2S4", "space_group": "Pmmn", "share_of_atoms": 0.08, "formation_energy_eV_per_atom": -1.649, "structure_is_by_analogy": true}], "energy_above_that_mixture_meV_per_atom": 34}, "notes_on_the_results": {"notes": ["Through its 6 S, Ti shares edges with 6 Ti. That count leaves out K.", "Another structure of this formula, one from the Materials Project in space group R3m, lies 14 meV per atom above the crystal.", "The relaxed crystal is itself among the listed phases, one from the Materials Project, and the Materials Project or the COD lists a sample in its space group.", "The magnetic order is undecided, since the lowest states are too close to rank with confidence.", "The Ti ions lie on a symmetry axis and, by a rough count from the net moment, may have their d level partly filled, and no run started from a Jahn–Teller distortion that alternates from ion to ion. So r²SCAN could have missed a gap that needs such a distortion, or an order of the orbitals or charges.", "Its electrons could fill whole bands, but these overlap the next by at least 0.72 eV."]}, "run_times": {"relaxation_and_ground_state": ["r²SCAN single point, 8 runs: from 5 s (4 atoms, 784 k-points, spin-polarised, light settings) to 14 s (4 atoms, 1,600 k-points, spin-polarised, light settings) on 4 vCPUs (AMD EPYC), summing to 62 s.", "r²SCAN single point, 8 runs (spin-polarised): from 6 s (16 atoms, 196 k-points, light settings) to 41 s (16 atoms, 800 k-points) on 16 vCPUs (AMD EPYC), summing to 2.2 min.", "r²SCAN relaxation (4 atoms, 512 k-points, spin-polarised, 5 steps): 13 s on 4 vCPUs (AMD EPYC).", "r²SCAN relaxation, 3 runs (spin-polarised): from 16 s (4 atoms, 3,200 k-points, 5 steps) to 22 s (4 atoms, 2,700 k-points, 5 steps) on 16 vCPUs (AMD EPYC), summing to 58 s.", "r²SCAN single point with band energies (8 atoms, 1,600 k-points, bands at 160 k-points, spin-polarised): 16 s on 16 vCPUs (AMD EPYC).", "Together these used 60 vCPU-minutes."]}}